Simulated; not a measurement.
{"formula": "Rb2LiIrH6", "space_group": "P-3m1", "property": "spin–orbit splittings at the band edges", "method": {"name": "r²SCAN with spin–orbit coupling", "program": "dft", "known_error": "In our tests on 11 semiconductors with no atom heavier than tellurium, r²SCAN's split-off energies were typically 5% under the measured ones (in Carrier and Wei, arXiv:cond-mat/0403409), while its gaps are usually too narrow, and its spin splittings have had only one test against measurement (Sakano et al., arXiv:1205.3005)."}, "notes": ["The bands, and so the gap, were made self-consistent with spin–orbit coupling, with no atom moved.", "The crystal has an inversion, which with time reversal keeps every level twofold, so no band's spins are split.", "The remaining notes are on the crystal's structure and ground state.", "The gap in r²SCAN is typically 20 to 30% too narrow, by our tests.", "With spin–orbit coupling a gap in r²SCAN is usually too narrow, so it needn't be nearer the real one than the gap without."], "structure": {"cell": {"a": 5.97, "c": 4.928}, "sites": [["Rb", "2d", "1/3", "2/3", 0.2626], ["Li", "1a", 0, 0, 0], ["Ir", "1b", 0, 0, 0.5], ["H", "6i", 0.1327, 0.8673, 0.6975]], "relaxed_in": "r²SCAN", "starting_structure": "a calculated one from the Alexandria database"}, "values": {"r²SCAN_gap_without_the_coupling_eV": 3.78, "r²SCAN_gap_with_the_coupling_eV": 3.48, "valence_top_at": "Γ", "conduction_bottom_at": "L", "valence_spin_splitting_meV": 0, "valence_spin_splitting_coefficient_α_eV_Å": 0, "conduction_spin_splitting_meV": 0, "conduction_spin_splitting_coefficient_α_eV_Å": 0}, "ground_state": {"method": "r²SCAN", "program": "dft", "energy_above_hull_meV_per_atom": 0, "magnetic_order": "none"}, "notes_on_the_results": {"notes": ["Without the coupling, the valence edge at Γ has three levels within 376 meV. With it, the second pair of levels there lies 532 meV lower than the first, and the third 808 meV lower. The closest fit to one threefold level has a split-off energy of 610 meV, with the reverse of the coupling's sign in p orbitals. That doesn't count as a value, since levels so far apart may be unrelated, and fit by chance.", "Without the coupling, the conduction edge isn't a threefold level that lies clear of the other bands, so it gets no split-off energy."]}, "run_times": {"this_property": ["r²SCAN+SOC single point with band energies (10 atoms, 80 k-points, with a search for the band edges over many further k-points): 5 s on 16 vCPUs (AMD EPYC)."]}}